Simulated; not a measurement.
{"material": "PbZr₀.₅Sn₀.₅O₃/BaSnO₃ on PbZr₀.₅Sn₀.₅O₃(001)", "family": "junctions of perovskite oxides", "design": {"substrate": "PbZr0.5Sn0.5O3", "face": "001", "first": "PbZr0.5Sn0.5O3", "second": "BaSnO3"}, "junction": "PbZr₀.₅Sn₀.₅O₃/BaSnO₃ on PbZr₀.₅Sn₀.₅O₃(001)", "structure": "perovskite", "substrate": "PbZr₀.₅Sn₀.₅O₃", "face": "(001)", "method": {"program": "dft", "version": "0.2.0 for most permittivities and relaxations of superlattices", "settings": "PAW at 520 eV. Each layer is relaxed in r²SCAN as a strained bulk crystal. Its band edges are those of a dielectric-dependent hybrid, which is PBE0 with its share of exact exchange set once to the inverse of the layer's electronic permittivity in r²SCAN. r²SCAN adds the shifts from a finer k-mesh and from spin–orbit coupling. The potentials at the atoms of an r²SCAN superlattice line up the two layers, whose middles are held while the interfaces relax, and the barriers are the mean of its two interfaces'."}, "check_against_measurements": {"summary": "The barrier for holes was compared with five measured junctions (Schafranek et al., 2011; Treske et al., 2015; Baniecki et al., 2017; Kim et al., 2019; Hoffmann et al., 2026), which are too few for a verdict. Two of the five are photoemission values that their authors think 0.3 and 0.4 eV too small, and two more junctions were left out since laboratories disagree. Its mean error was 0.58 eV in a value, more than the measured values' mean size of 0.34 eV, and 0.43 eV in a change between two junctions, which beats predicting no change (0.73 eV) only through one of the five. Two barriers calculated as 1.1 eV were measured as 0.16 and 0.30 eV, and one calculated as −0.54 eV as 0.15 eV. HSE06, which hadn't been chosen beforehand, did better on the same five, with 0.37 eV in a value and 0.16 eV in a change. The barrier for electrons did worse than predicting no change, with a mean error of 1.2 eV on six junctions, whose values were derived from valence offsets and gaps, or from tunnelling fits that their authors call underestimates (Kim et al., 2017 and 2019; Cho et al., 2021). Alloys and the gaps are unchecked.", "properties": {"barrier for holes": {"bar": "missed, with too few cases, an error in a change of 0.43 eV, against a bar of 0.35 and 0.73 for predicting no change, and an error in a value of 0.58 eV, against a bar of 0.17", "least_change_taken_as_resolved": "0.75 eV"}}, "failed": {"barrier for electrons": "an error in a change of 0.83 eV, against a bar of 0.13 and 0.27 for predicting no change"}}, "warnings": "An alloy is one small ordered cell, the interfaces are undoped, and the atoms don't vibrate. Whether a layer could be grown, or would relax its strain, separate or take another structure, is untested. Each bulk layer keeps a centre of inversion, so a ferroelectric is calculated unpolarised. The superlattice's free planes can polarise. In five junctions with a titanate, barring their moves in the plane changed the r²SCAN line-up by up to 0.05 eV. Relaxed in the DFT code's r²SCAN, eleven alloys' lattice constants lay from 0.1% below to 0.8% above the interpolated ones, so an alloy's strains can be out by that much. Two B cations in equal amounts are in rock-salt order, whose gap may be far from a random alloy's. The layers share an AO plane at one interface and a BO₂ plane at the other, and the barriers are the mean of the two. Those planes leave no charge even where the cations' valences differ, so any electron gas is left out.", "definitions": "The barrier for electrons is the second layer's conduction edge less the first's, and that for holes is the first's valence edge less the second's. Of the four methods, the last is the result, and the only one that the check against measurements speaks of. The substrate only sets the lattice in the plane. Strain is positive under tension, against a lattice that in an alloy is interpolated linearly between calculated ones.", "barriers_from_the_first_layer_into_the_second_eV": {"r²SCAN": {"electrons": -2.014, "holes": 0.582}, "HSE06": {"electrons": -2.034, "holes": 0.93}, "dielectric-dependent hybrid": {"electrons": -1.902, "holes": 1.191}, "that hybrid with spin–orbit coupling": {"electrons": -1.58, "holes": 1.18}}, "calculated_alignment": "staggered (type II)", "layers": [{"material": "PbZr₀.₅Sn₀.₅O₃", "is_an_ordered_model_of_an_alloy": true, "strains_along_the_cell_vectors_in_the_plane_percent": [0.0, 0.0], "principal_strains_in_the_plane_percent": [-0.0, -0.0], "strain_along_the_growth_percent": -0.17, "mean_bonds_A": {"Zr–O": 2.097, "Sn–O": 2.067}, "mean_B_O_B_angles_degrees": {"in the plane": 160.1, "across the plane": 159.6}, "electronic_permittivity_r2scan": 5.7, "share_of_exact_exchange": 0.175, "orbitals_of_the_edges_r2scan": {"valence": {"O 2p": 0.75, "Pb 6s": 0.238}, "conduction": {"O 2s": 0.194, "O 2p": 0.074, "Zr 5s": 0.01, "Zr 4d": 0.087, "Sn 5s": 0.035, "Pb 6p": 0.594}}, "gap_eV": {"r²SCAN": 3.114, "HSE06": 3.741, "dielectric-dependent hybrid": 3.885, "that hybrid with spin–orbit coupling": 3.577}, "structure_before_relaxing_A": {"symbols": ["O", "O", "O", "O", "O", "O", "O", "O", "O", "O", "O", "O", "Zr", "Sn", "Sn", "Zr", "Pb", "Pb", "Pb", "Pb"], "cell": [[5.802, 0.0, 0.0], [0.0, 5.802, 0.0], [0.0, 0.0, 8.206]], "positions": [[1.30545, 1.59555, -0.205132], [4.20645, 1.30545, 0.205132], [1.59555, 4.49655, -0.205132], [4.49655, 4.20645, 0.205132], [0.290126, 0.0, 2.0515], [2.610874, 2.901, 2.0515], [1.30545, 1.59555, 4.308132], [4.20645, 1.30545, 3.897868], [1.59555, 4.49655, 4.308132], [4.49655, 4.20645, 3.897868], [-0.290126, 0.0, 6.1545], [3.191126, 2.901, 6.1545], [0.0, 0.0, 0.0], [2.901, 2.901, 0.0], [0.0, 0.0, 4.103], [2.901, 2.901, 4.103], [2.901, 0.0, 2.0515], [0.0, 2.901, 2.0515], [2.901, 0.0, 6.1545], [0.0, 2.901, 6.1545]]}, "structure_after_relaxing_A": {"symbols": ["O", "O", "O", "O", "O", "O", "O", "O", "O", "O", "O", "O", "Zr", "Sn", "Sn", "Zr", "Pb", "Pb", "Pb", "Pb"], "cell": [[5.802, 0.0, 0.0], [0.0, 5.802, 0.0], [-0.004468, 0.0, 8.191875]], "positions": [[1.302082, 1.615004, 7.903666], [4.178303, 1.301706, 0.278101], [1.61923, 4.500294, 7.913774], [4.49545, 4.186996, 0.288209], [0.366631, 0.032948, 2.062753], [2.532135, 2.933948, 2.033185], [1.275069, 1.599294, 4.374038], [4.205316, 1.285996, 3.807728], [1.592216, 4.516004, 4.384146], [4.522463, 4.202706, 3.817837], [5.430901, -0.032948, 6.129122], [3.265397, 2.868052, 6.15869], [-0.0, -0.0, -0.0], [2.901, 2.901, 0.0], [-0.002234, -0.0, 4.095937], [2.898766, 2.901, 4.095937], [2.942516, -0.064758, 2.041636], [-0.04375, 2.836242, 2.054301], [2.855016, 0.064758, 6.150238], [0.039283, 2.965758, 6.137574]]}}, {"material": "BaSnO₃", "is_an_ordered_model_of_an_alloy": false, "strains_along_the_cell_vectors_in_the_plane_percent": [-0.68, -0.68], "principal_strains_in_the_plane_percent": [-0.68, -0.68], "strain_along_the_growth_percent": 0.45, "mean_bonds_A": {"Sn–O": 2.059}, "mean_B_O_B_angles_degrees": {"in the plane": 180.0, "across the plane": 180.0}, "electronic_permittivity_r2scan": 4.31, "share_of_exact_exchange": 0.232, "orbitals_of_the_edges_r2scan": {"valence": {"O 2p": 1.0}, "conduction": {"O 2s": 0.266, "Sn 5s": 0.683, "Ba 5s": 0.007, "Ba 6s": 0.044}}, "gap_eV": {"r²SCAN": 1.681, "HSE06": 2.637, "dielectric-dependent hybrid": 3.174, "that hybrid with spin–orbit coupling": 3.178}, "structure_before_relaxing_A": {"symbols": ["O", "O", "O", "O", "O", "O", "O", "O", "O", "O", "O", "O", "Sn", "Sn", "Sn", "Sn", "Ba", "Ba", "Ba", "Ba"], "cell": [[5.802, 0.0, 0.0], [0.0, 5.802, 0.0], [0.0, 0.0, 8.296129]], "positions": [[1.30545, 1.59555, -0.207399], [4.20645, 1.30545, 0.207399], [1.59555, 4.49655, -0.207399], [4.49655, 4.20645, 0.207399], [0.290106, 0.0, 2.074032], [2.610894, 2.901, 2.074032], [1.30545, 1.59555, 4.355464], [4.20645, 1.30545, 3.940665], [1.59555, 4.49655, 4.355464], [4.49655, 4.20645, 3.940665], [-0.290106, 0.0, 6.222097], [3.191106, 2.901, 6.222097], [0.0, 0.0, 0.0], [2.901, 2.901, 0.0], [0.0, 0.0, 4.148064], [2.901, 2.901, 4.148064], [2.901, 0.0, 2.074032], [0.0, 2.901, 2.074032], [2.901, 0.0, 6.222097], [0.0, 2.901, 6.222097]]}, "structure_after_relaxing_A": {"symbols": ["O", "O", "O", "O", "O", "O", "O", "O", "O", "O", "O", "O", "Sn", "Sn", "Sn", "Sn", "Ba", "Ba", "Ba", "Ba"], "cell": [[5.802, 0.0, 0.0], [0.0, 5.802, 0.0], [0.0, 0.0, 8.298794]], "positions": [[1.45039, 1.450608, 8.298835], [4.35139, 1.450392, -4.1e-05], [1.45061, 4.351608, 8.298835], [4.35161, 4.351392, -4.1e-05], [7.6e-05, 8.5e-05, 2.074699], [2.900924, 2.901085, 2.074699], [1.45039, 1.450608, 4.149357], [4.35139, 1.450392, 4.149438], [1.45061, 4.351608, 4.149357], [4.35161, 4.351392, 4.149438], [5.801924, -8.5e-05, 6.224096], [2.901076, 2.900915, 6.224096], [0.0, 0.0, 0.0], [2.901, 2.901, 0.0], [0.0, 0.0, 4.149397], [2.901, 2.901, 4.149397], [2.901124, 7.3e-05, 2.074699], [-0.000124, 2.901073, 2.074699], [2.900876, -7.3e-05, 6.224096], [0.000124, 2.900927, 6.224096]]}}], "superlattice": {"thicknesses_A": {"BaSnO₃": 22.8, "PbZr₀.₅Sn₀.₅O₃": 26.6}, "atoms_held": [1, 3, 6, 8, 11, 14, 17, 20, 23, 26, 29, 31, 34, 36, 39, 42, 45, 48, 51, 53, 56, 59, 63, 66, 70, 73, 76, 79, 82, 85, 89, 92, 95, 98, 102, 105, 108, 111, 115, 118], "structure_before_relaxing_A": {"symbols": ["O", "O", "O", "O", "O", "O", "O", "O", "O", "O", "O", "O", "O", "O", "O", "O", "O", "O", "O", "O", "O", "O", "O", "O", "O", "O", "O", "O", "O", "O", "O", "O", "O", "Sn", "Sn", "Sn", "Sn", "Sn", "Sn", "Sn", "Sn", "Sn", "Sn", "Sn", "Ba", "Ba", "Ba", "Ba", "Ba", "Ba", "Ba", "Ba", "Ba", "Ba", "Ba", "O", "O", "O", "O", "O", "O", "O", "O", "O", "O", "O", "O", "O", "O", "O", "O", "O", "O", "O", "O", "O", "O", "O", "O", "O", "O", "O", "O", "O", "O", "O", "O", "O", "O", "O", "O", "O", "O", "O", "Zr", "Zr", "Zr", "Sn", "Sn", "Sn", "Sn", "Sn", "Sn", "Sn", "Zr", "Zr", "Zr", "Pb", "Pb", "Pb", "Pb", "Pb", "Pb", "Pb", "Pb", "Pb", "Pb", "Pb", "Pb", "Pb"], "cell": [[5.802, 0.0, 0.0], [0.0, 5.802, 0.0], [-0.014521, 0.0, 49.445277]], "positions": [[1.45039, 1.450608, 4.1e-05], [1.45039, 1.450608, 8.298835], [1.45039, 1.450608, 16.597629], [4.35139, 1.450392, 8.298753], [4.35139, 1.450392, 16.597547], [1.45061, 4.351608, 4.1e-05], [1.45061, 4.351608, 8.298835], [1.45061, 4.351608, 16.597629], [4.35161, 4.351392, 8.298753], [4.35161, 4.351392, 16.597547], [7.6e-05, 8.5e-05, 2.074699], [7.6e-05, 8.5e-05, 10.373493], [7.6e-05, 8.5e-05, 18.672287], [2.900924, 2.901085, 2.074699], [2.900924, 2.901085, 10.373493], [2.900924, 2.901085, 18.672287], [1.45039, 1.450608, 4.149357], [1.45039, 1.450608, 12.448151], [1.45039, 1.450608, 20.746945], [4.35139, 1.450392, 4.149438], [4.35139, 1.450392, 12.448232], [4.35139, 1.450392, 20.747026], [1.45061, 4.351608, 4.149357], [1.45061, 4.351608, 12.448151], [1.45061, 4.351608, 20.746945], [4.35161, 4.351392, 4.149438], [4.35161, 4.351392, 12.448232], [4.35161, 4.351392, 20.747026], [-7.6e-05, 5.801915, 6.224096], [-7.6e-05, 5.801915, 14.52289], [2.901076, 2.900915, 6.224096], [2.901076, 2.900915, 14.52289], [2.901076, 2.900915, 22.821684], [-0.0, 0.0, -0.0], [-0.0, 0.0, 8.298794], [-0.0, 0.0, 16.597588], [2.901, 2.901, 8.298794], [2.901, 2.901, 16.597588], [-0.0, 0.0, 4.149397], [-0.0, 0.0, 12.448191], [-0.0, 0.0, 20.746985], [2.901, 2.901, 4.149397], [2.901, 2.901, 12.448191], [2.901, 2.901, 20.746985], [2.901124, 7.3e-05, 2.074699], [2.901124, 7.3e-05, 10.373493], [2.901124, 7.3e-05, 18.672287], [-0.000124, 2.901073, 2.074699], [-0.000124, 2.901073, 10.373493], [-0.000124, 2.901073, 18.672287], [2.900876, 5.801927, 6.224096], [2.900876, 5.801927, 14.52289], [0.000124, 2.900927, 6.224096], [0.000124, 2.900927, 14.52289], [0.000124, 2.900927, 22.821684], [1.305433, 1.615004, 24.581443], [1.300965, 1.615004, 32.773318], [1.296497, 1.615004, 40.965193], [4.177186, 1.301706, 25.147753], [4.172718, 1.301706, 33.339628], [4.16825, 1.301706, 41.531503], [4.178303, 1.301706, 0.278101], [1.622581, 4.500294, 24.591551], [1.618113, 4.500294, 32.783426], [1.613645, 4.500294, 40.975301], [4.494333, 4.186996, 25.157861], [4.489865, 4.186996, 33.349736], [4.485397, 4.186996, 41.541611], [4.49545, 4.186996, 0.288209], [0.365514, 0.032948, 26.932405], [0.361046, 0.032948, 35.12428], [0.356578, 0.032948, 43.316155], [2.531018, 2.933948, 26.902837], [2.52655, 2.933948, 35.094712], [2.522082, 2.933948, 43.286587], [1.273952, 1.599294, 29.24369], [1.269484, 1.599294, 37.435565], [1.265016, 1.599294, 45.62744], [4.204199, 1.285996, 28.67738], [4.199731, 1.285996, 36.869255], [4.195263, 1.285996, 45.06113], [1.591099, 4.516004, 29.253798], [1.586631, 4.516004, 37.445673], [1.582163, 4.516004, 45.637548], [4.521346, 4.202706, 28.687489], [4.516878, 4.202706, 36.879364], [4.51241, 4.202706, 45.071239], [5.434252, 5.769052, 22.806899], [5.429784, 5.769052, 30.998774], [5.425316, 5.769052, 39.190649], [5.420848, 5.769052, 47.382524], [3.26428, 2.868052, 31.028342], [3.259812, 2.868052, 39.220217], [3.255344, 2.868052, 47.412092], [-0.001117, 0.0, 24.869652], [-0.005585, 0.0, 33.061527], [-0.010053, 0.0, 41.253402], [2.899883, 2.901, 24.869652], [2.895415, 2.901, 33.061527], [2.890947, 2.901, 41.253402], [2.901, 2.901, 0.0], [-0.003351, 0.0, 28.965589], [-0.007819, 0.0, 37.157464], [-0.012287, 0.0, 45.349339], [2.897649, 2.901, 28.965589], [2.893181, 2.901, 37.157464], [2.888713, 2.901, 45.349339], [2.941399, 5.737242, 26.911288], [2.936931, 5.737242, 35.103163], [2.932463, 5.737242, 43.295038], [5.757133, 2.836242, 26.923953], [5.752665, 2.836242, 35.115828], [5.748197, 2.836242, 43.307703], [2.858367, 0.064758, 22.828015], [2.853899, 0.064758, 31.01989], [2.849431, 0.064758, 39.211765], [2.844963, 0.064758, 47.40364], [0.038166, 2.965758, 31.007226], [0.033698, 2.965758, 39.199101], [0.02923, 2.965758, 47.390976]]}, "structure_after_relaxing_A": {"symbols": ["O", "O", "O", "O", "O", "O", "O", "O", "O", "O", "O", "O", "O", "O", "O", "O", "O", "O", "O", "O", "O", "O", "O", "O", "O", "O", "O", "O", "O", "O", "O", "O", "O", "Sn", "Sn", "Sn", "Sn", "Sn", "Sn", "Sn", "Sn", "Sn", "Sn", "Sn", "Ba", "Ba", "Ba", "Ba", "Ba", "Ba", "Ba", "Ba", "Ba", "Ba", "Ba", "O", "O", "O", "O", "O", "O", "O", "O", "O", "O", "O", "O", "O", "O", "O", "O", "O", "O", "O", "O", "O", "O", "O", "O", "O", "O", "O", "O", "O", "O", "O", "O", "O", "O", "O", "O", "O", "O", "O", "Zr", "Zr", "Zr", "Sn", "Sn", "Sn", "Sn", "Sn", "Sn", "Sn", "Zr", "Zr", "Zr", "Pb", "Pb", "Pb", "Pb", "Pb", "Pb", "Pb", "Pb", "Pb", "Pb", "Pb", "Pb", "Pb"], "cell": [[5.802, 0.0, 0.0], [0.0, 5.802, 0.0], [-0.014521, 0.0, 49.445277]], "positions": [[1.578208, 1.318204, -0.104434], [1.45039, 1.450608, 8.298835], [1.456982, 1.441179, 16.574477], [4.35139, 1.450392, 8.298753], [4.357738, 1.457094, 16.605282], [1.33245, 4.229659, -0.08331], [1.45061, 4.351608, 8.298835], [1.438723, 4.340712, 16.575912], [4.35161, 4.351392, 8.298753], [4.342864, 4.357911, 16.603321], [0.082429, 0.022928, 2.078528], [7.6e-05, 8.5e-05, 10.373493], [0.038287, -0.000124, 18.658087], [2.820857, 2.871855, 2.079093], [2.900924, 2.901085, 10.373493], [2.857534, 2.901332, 18.655209], [1.424421, 1.480308, 4.203301], [1.45039, 1.450608, 12.448151], [1.423274, 1.472265, 20.762221], [4.327699, 1.430449, 4.130562], [4.35139, 1.450392, 12.448232], [4.294086, 1.397706, 20.679961], [1.476984, 4.380556, 4.176662], [1.45061, 4.351608, 12.448151], [1.455908, 4.35654, 20.781828], [4.374431, 4.331395, 4.113863], [4.35161, 4.351392, 12.448232], [4.381901, 4.311342, 20.660278], [-0.020763, 5.796548, 6.225974], [-7.6e-05, 5.801915, 14.52289], [2.922027, 2.908866, 6.227046], [2.901076, 2.900915, 14.52289], [3.02885, 2.713458, 22.781792], [-0.003735, 0.01235, 0.000553], [0.0, 0.0, 8.298794], [0.001648, -0.001226, 16.589936], [2.901, 2.901, 8.298794], [2.896297, 2.900403, 16.589654], [0.005406, 0.006152, 4.152438], [-0.0, 0.0, 12.448191], [0.002339, -0.004714, 20.724485], [2.895555, 2.902715, 4.154897], [2.901, 2.901, 12.448191], [2.901055, 2.918795, 20.721856], [2.902571, 0.007341, 2.092696], [2.901124, 7.3e-05, 10.373493], [2.899066, -0.000193, 18.663944], [-0.004854, 2.916908, 2.089098], [-0.000124, 2.901073, 10.373493], [-0.00388, 2.89736, 18.646897], [2.901599, 5.804095, 6.228795], [2.900876, 5.801927, 14.52289], [-0.00109, 2.903951, 6.228707], [0.000124, 2.900927, 14.52289], [0.021554, 2.927062, 22.758996], [1.291527, 1.604606, 24.746534], [1.300965, 1.615004, 32.773318], [1.303485, 1.613367, 40.989487], [4.144899, 1.274509, 24.967028], [4.172718, 1.301706, 33.339628], [4.173118, 1.294911, 41.502866], [4.489974, 1.580323, 0.058873], [1.574942, 4.449475, 24.699046], [1.618113, 4.500294, 32.783426], [1.637977, 4.51298, 40.999355], [4.482664, 4.175428, 24.991652], [4.489865, 4.186996, 33.349736], [4.516301, 4.159779, 41.513159], [4.241367, 4.46287, 0.151854], [0.232006, 0.146427, 26.942146], [0.361046, 0.032948, 35.12428], [0.334765, -0.099371, 43.322172], [2.592773, 2.75843, 26.905574], [2.52655, 2.933948, 35.094712], [2.595691, 3.019496, 43.292482], [1.216488, 1.652433, 29.195236], [1.269484, 1.599294, 37.435565], [1.231403, 1.621718, 45.55744], [4.131108, 1.231516, 28.739849], [4.199731, 1.285996, 36.869255], [4.160191, 1.216467, 45.230964], [1.598347, 4.536722, 29.191367], [1.586631, 4.516004, 37.445673], [1.674171, 4.573792, 45.539219], [4.544148, 4.178682, 28.755456], [4.516878, 4.202706, 36.879364], [4.582244, 4.128029, 45.157721], [5.581242, 5.831318, 22.771576], [5.429275, 5.823047, 31.005117], [5.425316, 5.769052, 39.190649], [5.515179, 5.589179, 47.406846], [3.238395, 2.800603, 31.029633], [3.259812, 2.868052, 39.220217], [3.14275, 3.048098, 47.428825], [0.041163, -0.040554, 24.869681], [-0.005585, 0.0, 33.061527], [-0.031355, 0.026116, 41.247391], [2.892358, 2.918257, 24.861281], [2.895415, 2.901, 33.061527], [2.901853, 2.889353, 41.246645], [2.905553, 2.885789, 0.009441], [-0.015713, -0.003209, 28.980246], [-0.007819, 0.0, 37.157464], [0.008149, -0.00596, 45.360054], [2.933843, 2.957366, 28.977091], [2.893181, 2.901, 37.157464], [2.859467, 2.827464, 45.359331], [2.970333, 5.943989, 26.876083], [2.936931, 5.737242, 35.103163], [2.831162, 5.602095, 43.333807], [5.91529, 2.728315, 26.908206], [5.752665, 2.836242, 35.115828], [5.732931, 2.966273, 43.314136], [3.055847, 0.230241, 22.745082], [2.893142, 0.147195, 31.005702], [2.849431, 0.064758, 39.211765], [2.937132, -0.137801, 47.438453], [0.065516, 2.936517, 31.002375], [0.033698, 2.965758, 39.199101], [-0.097436, 3.030601, 47.457252]]}}, "run_times": ["r²SCAN relaxation of a strained layer in the DFT code, 4 runs (20 atoms): 41 to 70 s each on 16 vCPUs (AMD EPYC, Intel Xeon).", "r²SCAN bands and permittivity of a strained layer in the DFT code, 2 runs (20 atoms): 89 to 130 s each on 16 vCPUs (AMD EPYC, Intel Xeon).", "r²SCAN, HSE06, dielectric-dependent hybrid and spin–orbit levels of a strained layer in the DFT code, 2 runs (20 atoms): 143 to 155 s each on 16 vCPUs (AMD EPYC, Intel Xeon).", "r²SCAN relaxation of the superlattice (120 atoms): 313 s on 16 vCPUs (Intel Xeon)."]}